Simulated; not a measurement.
{"material": "amorphous SiO₂/largely crystalline HfO₂ with an oxide layer of Sm, at 10.9×10¹⁴ cations/cm²", "family": "thinner and thicker dipole layers between amorphous silica and largely crystalline hafnia", "design": {"dopant": "Sm", "codopant": null, "share": 50, "cations": 12}, "added_cations_1e14_per_cm2": {"Sm": 10.88}, "method": "Learned potentials made this structure. NEP89 quenched the two films, and PET-MAD relaxed them, and then, with every mass set to 25 u, melted the middle of the stack at 5000 K, held it at 3200 K for 4.5 ps, cooled it to 1400 K in 9 ps and then to 100 K, and relaxed it. r²SCAN in our DFT code at 500 eV (PAW, Γ point, dipole correction) then relaxed it for up to 12 steps, towards 0.12 eV/Å. Atoms tagged 0 stayed where the potentials put them, and those tagged 2 moved as one body. The undoped stacks' and crystalline oxides' values were calculated beforehand in our DFT code, with the same PAW files. A threshold shift is the vacuum step of a blank, which is the same stack with a layer of HfO₂, less this stack's. The learned potential is poor for open 4f shells, so it melted Y in place of Sm, and only the DFT relaxation tells the two apart. There Sm is trivalent, with its 4f electrons held in the core, so their levels are left out of the gap. The blank's layer has as many cations as this one. What HSE06 adds to the blank is taken from a blank with eight. No cell was tested for whether bonds still join the silica to the hafnia.", "check_against_measurements": "At this dose the method failed its check. With La, Al and Y, mean shifts from the blank were 0.37 V off, where predicting no shift gives 0.29, though the three came out in the measured order. From the stack with no layer, which wasn't the check's zero, they were 0.20 V off. The measured values were interpolated or scaled from other doses, and the other elements and quantities are unchecked at this one. No measured shift was compared for Sm.", "limits": "There is no silicon channel, gate metal or fixed charge, and the layer was put at the interface by hand. The potentials have no explicit long-range electrostatics. PET-MAD's energies favour large dipoles more than r²SCAN's do, so it probably exaggerates differences between layers. The slab's free faces can set its gap. The melt's height is fixed by an assumed volume for each oxide, which the added thickness mostly repeats.", "note": "This is one small glass. Its step scatters from glass to glass by 0.6 to 1.2 V, depending on the layer, so only the mean of many is a prediction. A state's shares are as our DFT code divides it among the atoms, and another division would give other shares.", "caution": "Some of these results are doubtful; see the notes after them.", "zero_of_the_shifts": "The blank only adds HfO₂ to HfO₂, which should shift nothing, yet its vacuum step lies 0.41 ± 0.05 V from that of the stack with no layer, for an unknown cause. So the zero of these shifts is unsure by about that much, and those from the blank were mostly more negative than the measured ones.", "threshold_shift_of_all_cells_V": {"mean": -0.687, "standard_error": 0.083, "cells": 125, "mean_from_the_stack_with_no_layer": -0.275}, "r2SCAN": {"vacuum_step_hafnia_less_silica_eV": -1.672, "slab_gap_eV": 4.001, "highest_filled_state_shares": {"O": 0.95, "Si": 0.02, "Hf": 0.0, "Sm": 0.02}, "lowest_empty_state_shares": {"O": 0.44, "Si": 0.0, "Hf": 0.48, "Sm": 0.08}, "threshold_shift_V": -0.218, "largest_force_left_eV_per_angstrom": 0.358, "dopants": {"Sm": {"effective_coordination_number": 5.17, "oxygen_bond_angstrom": 2.309, "share_of_its_oxygens_on_Si": 0.41, "share_of_its_oxygens_on_Hf": 0.61}}, "Si_O_Si_bridges": 41, "oxygens_on_one_Si": 15, "O_O_bonds": 0}, "structure_from_the_learned_potentials": {"cell_angstrom": [10.5, 10.5, 31.0], "elements": "O Si O O O O O O Si Si O O O Si O O O Si O O Si O O O Si Si O Si Si Si Si O O O O O O Si Si O Si O Si O O O O O Si Si O O O Si O O O Si O O Si O Si O O Si Si O O O O O Hf O O O Hf O O O O O O O O O Hf O Hf O O O O O O O Hf O O O O O Hf O Hf O O O Hf O Hf Hf Hf O O O Hf O Hf Hf O O O Hf Hf O Hf O Hf O O Hf O O O Hf O Hf Hf Hf O Hf O O Sm Sm O Sm O Sm O O O Sm Sm Sm O Sm O O O O O Sm Sm Sm O O Sm O O O O O", "tags": "110000110001111101010001101100011000100010010101110001001001010101101000212111222211222212122122111221111212222212121111211221222122111112122111111111111111111111111111111111", "positions_angstrom": [[0.936, 3.612, 12.757], [0.678, 1.273, 9.598], [7.84, 9.416, 5.94], [8.157, 5.403, 7.73], [1.144, 0.239, 6.187], [3.814, 4.537, 5.928], [7.642, 9.053, 10.375], [6.687, 0.871, 10.005], [5.002, 1.686, 6.463], [2.759, 5.348, 6.89], [5.724, 2.92, 5.717], [2.583, 5.386, 14.084], [5.173, 2.873, 10.538], [4.553, 2.421, 12.007], [8.569, 6.901, 11.719], [5.079, 9.282, 10.662], [7.448, 3.324, 9.238], [9.918, 6.626, 10.793], [1.737, 1.59, 8.309], [2.963, 9.062, 11.98], [8.158, 5.497, 6.102], [0.932, 2.723, 5.989], [3.029, 6.828, 6.309], [9.321, 5.331, 9.905], [1.649, 7.547, 16.783], [9.995, 9.21, 8.993], [10.092, 8.158, 10.232], [10.087, 2.995, 12.052], [6.322, 9.556, 6.506], [4.019, 7.942, 6.924], [8.679, 4.283, 8.78], [5.408, 5.697, 10.207], [0.688, 6.331, 11.678], [1.177, 5.092, 6.789], [6.14, 9.698, 8.124], [0.122, 8.522, 5.944], [9.53, 1.797, 13.027], [4.744, 5.787, 8.786], [5.435, 4.437, 6.171], [9.903, 0.354, 9.042], [7.78, 8.363, 11.855], [5.652, 0.36, 5.846], [0.051, 3.935, 6.567], [6.333, 7.731, 12.225], [9.838, 3.474, 7.962], [5.763, 2.09, 12.996], [8.956, 8.503, 7.98], [1.416, 0.32, 10.694], [2.364, 0.068, 11.991], [6.167, 2.266, 9.4], [4.578, 7.365, 8.361], [5.369, 8.294, 6.093], [9.338, 4.465, 5.613], [4.755, 8.625, 12.21], [8.583, 6.984, 5.702], [2.973, 9.179, 6.834], [0.038, 2.493, 10.52], [1.333, 9.26, 6.791], [5.412, 1.902, 8.008], [0.139, 0.709, 16.124], [9.041, 8.372, 6.358], [8.53, 9.206, 12.966], [1.845, 1.586, 6.69], [5.089, 9.685, 13.392], [5.596, 4.886, 7.734], [2.363, 3.875, 13.519], [6.32, 9.801, 9.757], [3.397, 1.702, 6.28], [7.903, 0.675, 15.176], [3.217, 5.222, 8.473], [0.969, 8.95, 8.348], [6.674, 5.241, 5.473], [6.447, 7.77, 25.101], [4.045, 0.097, 16.25], [10.403, 6.031, 25.474], [1.94, 3.78, 18.555], [5.407, 7.259, 17.48], [9.275, 2.7, 21.767], [2.345, 9.527, 25.522], [5.15, 9.519, 25.471], [2.663, 4.272, 23.698], [10.444, 4.283, 23.511], [4.347, 0.991, 19.613], [0.647, 10.113, 20.154], [2.346, 6.022, 25.516], [7.919, 0.773, 23.71], [6.445, 0.77, 25.098], [7.591, 9.524, 25.527], [0.239, 4.332, 21.434], [10.45, 0.774, 23.514], [9.075, 7.834, 19.797], [10.395, 2.534, 25.465], [2.669, 0.772, 23.706], [5.736, 7.709, 15.589], [5.2, 7.764, 23.513], [7.922, 7.777, 23.717], [8.548, 1.761, 16.789], [3.988, 5.96, 21.818], [7.177, 1.877, 18.313], [5.193, 4.269, 23.505], [2.339, 2.526, 25.516], [9.397, 9.503, 22.017], [8.137, 2.67, 19.902], [8.277, 0.647, 20.386], [2.88, 2.393, 19.849], [10.452, 7.788, 23.522], [4.339, 7.513, 19.448], [7.916, 4.278, 23.704], [3.784, 6.021, 23.988], [7.586, 2.524, 25.516], [9.034, 6.027, 24.001], [1.196, 4.276, 25.094], [0.147, 4.188, 17.885], [5.199, 0.766, 23.51], [5.933, 9.332, 17.848], [5.148, 6.015, 25.466], [5.055, 7.748, 21.356], [8.845, 10.2, 17.817], [7.636, 9.184, 19.07], [8.037, 6.047, 20.049], [5.144, 2.522, 25.463], [5.031, 5.37, 16.885], [6.42, 4.851, 13.574], [1.201, 7.777, 25.104], [1.196, 0.776, 25.099], [7.085, 4.399, 19.218], [3.785, 9.523, 23.993], [7.591, 6.02, 25.525], [9.029, 2.527, 23.991], [6.464, 9.111, 20.731], [10.401, 9.535, 25.485], [3.78, 2.523, 23.987], [3.934, 2.646, 21.785], [6.489, 6.072, 21.27], [4.057, 9.421, 21.871], [0.337, 0.136, 18.157], [7.122, 7.128, 18.538], [6.441, 4.271, 25.093], [10.072, 0.742, 21.384], [9.038, 9.527, 24.005], [2.67, 7.775, 23.709], [5.253, 4.265, 21.378], [9.577, 4.496, 19.639], [9.318, 5.946, 21.798], [0.137, 7.878, 21.262], [5.804, 3.522, 17.683], [1.324, 5.88, 20.716], [5.908, 9.902, 15.264], [3.249, 7.409, 17.193], [2.848, 5.826, 19.125], [0.994, 6.163, 17.528], [1.504, 0.137, 13.413], [7.079, 3.039, 16.023], [5.638, 0.646, 21.345], [7.495, 2.883, 13.844], [2.251, 0.963, 15.407], [1.324, 8.909, 17.688], [6.951, 5.37, 11.592], [2.158, 1.09, 18.234], [3.645, 3.691, 12.497], [8.731, 3.919, 12.111], [6.569, 2.719, 21.212], [3.511, 1.19, 11.916], [1.945, 7.276, 13.131], [3.694, 9.889, 18.257], [9.758, 10.495, 14.083], [1.223, 2.545, 21.017], [4.113, 7.21, 12.89], [4.848, 5.917, 14.502], [9.901, 2.107, 18.609], [9.71, 3.444, 16.384], [4.24, 4.022, 19.57], [1.32, 7.82, 15.242], [2.561, 2.886, 14.78]]}, "structure_after_r2SCAN": {"cell_angstrom": [10.5, 10.5, 31.0], "elements": "O Si O O O O O O Si Si O O O Si O O O Si O O Si O O O Si Si O Si Si Si Si O O O O O O Si Si O Si O Si O O O O O Si Si O O O Si O O O Si O O Si O Si O O Si Si O O O O O Hf O O O Hf O O O O O O O O O Hf O Hf O O O O O O O Hf O O O O O Hf O Hf O O O Hf O Hf Hf Hf O O O Hf O Hf Hf O O O Hf Hf O Hf O Hf O O Hf O O O Hf O Hf Hf Hf O Hf O O Sm Sm O Sm O Sm O O O Sm Sm Sm O Sm O O O O O Sm Sm Sm O O Sm O O O O O", "tags": "110000110001111101010001101100011000100010010101110001001001010101101000212111222211222212122122111221111212222212121111211221222122111112122111111111111111111111111111111111", "positions_angstrom": [[1.064, 3.356, 12.738], [0.708, 1.238, 9.546], [7.84, 9.416, 5.94], [8.157, 5.403, 7.73], [1.144, 0.239, 6.187], [3.814, 4.537, 5.928], [7.721, 9.032, 10.399], [6.821, 0.85, 9.943], [5.002, 1.686, 6.463], [2.759, 5.348, 6.89], [5.724, 2.92, 5.717], [2.475, 5.317, 13.986], [5.275, 2.776, 10.607], [4.6, 2.263, 12.036], [8.658, 6.935, 11.817], [5.178, 9.275, 10.582], [7.448, 3.324, 9.238], [9.909, 6.614, 10.766], [1.737, 1.59, 8.309], [3.016, 8.844, 11.498], [8.158, 5.497, 6.102], [0.932, 2.723, 5.989], [3.029, 6.828, 6.309], [9.181, 5.356, 9.928], [1.78, 7.458, 16.451], [9.995, 9.21, 8.993], [10.126, 8.15, 10.239], [10.233, 2.8, 11.983], [6.322, 9.556, 6.506], [4.019, 7.942, 6.924], [8.679, 4.283, 8.78], [5.337, 5.636, 10.216], [0.71, 6.126, 11.491], [1.177, 5.092, 6.789], [6.14, 9.698, 8.124], [0.122, 8.522, 5.944], [9.717, 1.481, 12.791], [4.744, 5.787, 8.786], [5.435, 4.437, 6.171], [9.903, 0.354, 9.042], [7.694, 8.291, 11.866], [5.652, 0.36, 5.846], [0.051, 3.935, 6.567], [6.269, 7.561, 12.043], [9.838, 3.474, 7.962], [5.723, 1.754, 13.046], [8.956, 8.503, 7.98], [1.438, 0.218, 10.558], [2.464, -0.149, 11.737], [6.202, 2.225, 9.387], [4.578, 7.365, 8.361], [5.369, 8.294, 6.093], [9.338, 4.465, 5.613], [4.695, 8.427, 11.991], [8.583, 6.984, 5.702], [2.973, 9.179, 6.834], [0.17, 2.491, 10.424], [1.333, 9.26, 6.791], [5.412, 1.902, 8.008], [0.503, 0.514, 15.852], [9.041, 8.372, 6.358], [8.082, 9.163, 13.146], [1.845, 1.586, 6.69], [4.799, 9.438, 13.264], [5.596, 4.886, 7.734], [2.411, 3.774, 13.518], [6.42, 9.786, 9.725], [3.397, 1.702, 6.28], [8.181, 0.586, 15.008], [3.217, 5.222, 8.473], [0.969, 8.95, 8.348], [6.674, 5.241, 5.473], [6.697, 7.675, 24.682], [4.468, 0.097, 16.041], [10.653, 5.936, 25.055], [2.182, 3.58, 18.136], [5.717, 7.076, 17.114], [9.533, 2.606, 21.384], [2.595, 9.432, 25.102], [5.4, 9.424, 25.052], [2.914, 4.177, 23.278], [10.694, 4.188, 23.092], [4.8, 1.128, 19.083], [0.925, 10.003, 19.846], [2.596, 5.927, 25.096], [8.17, 0.678, 23.291], [6.696, 0.676, 24.678], [7.842, 9.429, 25.108], [0.483, 4.229, 21.026], [10.7, 0.679, 23.095], [9.338, 7.68, 19.391], [10.646, 2.44, 25.046], [2.92, 0.677, 23.287], [6.015, 7.412, 15.222], [5.45, 7.669, 23.093], [8.172, 7.682, 23.297], [8.802, 1.65, 16.572], [4.246, 5.878, 21.405], [7.445, 1.712, 18.084], [5.443, 4.174, 23.086], [2.59, 2.432, 25.097], [9.618, 9.393, 21.61], [8.356, 2.604, 19.596], [8.459, 0.552, 20.086], [3.117, 2.296, 19.523], [10.702, 7.693, 23.102], [4.592, 7.467, 18.973], [8.166, 4.183, 23.285], [4.034, 5.926, 23.569], [7.837, 2.429, 25.097], [9.284, 5.932, 23.581], [1.446, 4.181, 24.675], [0.398, 4.033, 17.497], [5.449, 0.671, 23.09], [6.298, 9.131, 17.4], [5.399, 5.92, 25.047], [5.282, 7.633, 20.941], [9.151, 10.068, 17.494], [7.937, 8.998, 18.659], [8.277, 5.913, 19.679], [5.395, 2.427, 25.044], [5.086, 5.18, 16.788], [6.457, 4.562, 13.36], [1.452, 7.682, 24.685], [1.446, 0.681, 24.68], [7.132, 4.237, 19.028], [4.035, 9.428, 23.574], [7.842, 5.925, 25.106], [9.28, 2.432, 23.572], [6.716, 8.928, 20.266], [10.652, 9.44, 25.066], [4.03, 2.428, 23.567], [4.212, 2.523, 21.399], [6.742, 6.03, 20.911], [4.278, 9.317, 21.407], [0.648, -0.002, 17.837], [7.451, 6.919, 18.082], [6.692, 4.176, 24.674], [10.287, 0.637, 20.997], [9.288, 9.432, 23.586], [2.92, 7.68, 23.29], [5.561, 4.186, 20.956], [9.752, 4.374, 19.212], [9.562, 5.817, 21.392], [0.517, 7.797, 20.812], [5.791, 3.088, 17.426], [1.576, 5.685, 20.271], [6.234, 9.685, 14.859], [3.42, 7.264, 16.556], [3.136, 5.687, 18.549], [1.176, 6.014, 17.111], [1.662, -0.306, 13.167], [7.32, 2.926, 15.855], [6.021, 0.561, 20.932], [7.643, 2.619, 13.676], [2.648, 0.741, 15.022], [1.608, 8.695, 17.554], [7.064, 5.218, 11.424], [2.437, 0.927, 18.005], [3.756, 3.569, 12.566], [8.92, 3.748, 12.063], [6.892, 2.66, 21.008], [3.497, 1.091, 11.826], [1.907, 7.257, 12.927], [4.058, 9.752, 18.026], [9.974, 10.139, 13.971], [1.46, 2.435, 20.677], [4.065, 6.995, 12.63], [4.827, 5.66, 14.29], [10.16, 1.966, 18.324], [9.967, 3.266, 16.027], [4.411, 3.925, 19.275], [1.147, 7.914, 15.036], [2.707, 2.867, 14.819]]}, "notes_on_the_results": {"known_limit": "Where our DFT code holds a lanthanide's 4f shell in the core, it uses pslibrary's PAW files with an added f projector. That projector was set by agreement with VASP, so a repeat in VASP isn't wholly independent. "}, "run_times": ["melt and quench of 2 cells with the learned potential PET-MAD, 64 runs (174 atoms): 2,109 to 6,602 s each on 4 vCPUs (AMD EPYC, Intel Xeon).", "r²SCAN relaxation in our DFT code, 126 runs (174 atoms): 210 to 1,578 s each on 16 vCPUs (AMD EPYC, Intel Xeon).", "HSE06 single point in our DFT code, 4 runs (174 atoms): 785 to 1,140 s each on 16 vCPUs (AMD EPYC, Intel Xeon)."]}